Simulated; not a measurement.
{"capacitor": "A film of wurtzite AlN (0001), 8 cation planes thick, at the polar bulk's lattice, between Re(0001) electrodes", "model": "It's a periodic stack at 0 K, which starts as one domain with abrupt, coherent interfaces, though the search may move their outermost anions. One slab of the electrode joins the film's top to the next image's bottom, which shorts the capacitor. The cell's area is 25.0 Å², each plane has 3 of the film's cations, and the electrodes are strained onto it. Unless a change is named, the film starts stoichiometric, in whole bilayers. Polarisation is counted from the flat, layered form's, so it points to the metal-polar face.", "method": "Plane-wave PAW DFT in VASP 6.6.1 at 520 eV, with 6 irreducible k-points, Gaussian smearing of 0.15 eV and no spin. For each face the learned potential PET-MAD proposed structures, from a basin-hopping search of the registry and the outermost atoms' places, at one orientation of the electrode. Where it found several low ones, they were ranked by three DFT steps each, in a film of 6 cation planes whose middle was held as in the bulk. The whole stack's atoms and its third cell vector were then relaxed in r²SCAN+rVV10, with PET-MAD proposing the steps. Every other method is a single point on that structure. A barrier is the distance from the Fermi level to the film's band edge, extrapolated to its outermost cations along the straight line of the electrostatic potential at its middle's atoms, whose slope is the field. In a polar (001) fluorite that line is fitted with a tail from each face, which falls to 31% a plane, so its field is the one that the middle would have without the faces' distortions. r²SCAN+rVV10's edges are those of a crystal that repeats the film's middle, on a Γ-centred mesh and without spin–orbit coupling. Each other method's edges are those, moved by its difference from r²SCAN+rVV10 in the bulk. r²SCAN+rVV10, PBEsol, LDA and RPBE, whose gaps are too small, are each self-consistent in the whole stack, as is TASK, whose gap is wider. The values with HSE06's edges keep r²SCAN+rVV10's potential and Fermi level in the stack. The polarisation is the Berry phase of the crystal that repeats the middle, and the displacement field adds the electrons' response to the film's field, by PBEsol's optical permittivity. A layer's offset is null where it lacks a fifth or more of the bulk's anions. A contact is a pair within 1.2 times the sum of its covalent radii, and isn't a bond where anions lie between two metals.", "known_errors": "These ideal interfaces miss our marks against measured ones, which are rough, oxidised and full of defects. Our 52 barriers with HSE06's edges are a mean of 0.6 eV (28%) off, counting three that we couldn't calculate as wholly wrong, and their changes between electrodes 0.47 eV (94%), with 71% of signs right. In GaN the Fermi level always came out too near the valence band, by up to 1.2 eV. In our own tests, HSE06 in the whole stack differed from its edges alone by a mean of 0.15 eV, and by up to 0.7 (25%). An electrode twice as thick moved two stacks' barriers by up to 0.07 eV (3%), and Quantum ESPRESSO matched VASP's PBEsol barriers to a mean of 0.01 eV (under 1%). The barriers' changes on switching also miss our mark. Eight are a mean of 0.7 eV (130%) from measured ones, which is worse than guessing no change. SrRuO₃'s screening length on BaTiO₃ is 2.1 and 3.4 times two measured ones. An electrode twice as thick moved two stacks' changes by 0.05 eV (14 and 10%). Faces of nearly the same energy can have very different barriers, and the search can miss a lower one. Between HfO₂, Hf₀.₅Zr₀.₅O₂ and ZrO₂ on one electrode, beyond the usual shift between those films, 30% of the barriers differed by over 0.25 eV (14% of their mean), and the worst by 2.5 eV, which can reverse the change on switching. So such a difference may come from the face that was found, and not from the film or electrode.", "numerical_checks": "The relaxation took 15 DFT points, and left a largest force of 0.024 eV/Å. A single point with spin ended with no moment over 0.05 µB. A finer k-mesh moves PBEsol's barriers by up to 0.021 eV (0.5% of its gap), and the voltage across the film from 0.265 to 0.293 V (by 10%).", "the_film's_bulk": {"lattice": "stress-free", "atoms_in_its_cell": 4, "that_cell's_r²SCAN+rVV10_edges_A": [3.101, 3.101, 4.968], "angles_deg": [90.0, 90.0, 120.0], "gaps_eV": {"r²SCAN+rVV10": 4.93, "PBEsol": 4.22, "LDA": 4.32, "RPBE": 4.34, "TASK": 6.01, "HSE06": 5.67}, "the_polar_phase's_r²SCAN+rVV10_polarisation_across_the_film_uC_per_cm2": 135.2, "its_PBEsol_optical_permittivity": 4.7}, "the_electrodes": {"crystal": "hcp Re", "face": "Re(0001)", "r²SCAN+rVV10_bulk_a_b_c_A": [2.756, 2.756, 4.456], "principal_strains_to_fit_the_film_percent": [-2.6, -2.6], "atomic_planes": 6, "atoms_in_its_first_plane": {"Re": 4}}, "on_switching": {"about": "The downward state is the upward one inverted. Each polarity has its own lowest interfaces, so these include any change in their bonding or registry, which a real electrode may not follow. The effective screening length is ε₀ times the barrier's change over the displacement field's, and is negative where that bonding outweighs the imperfect screening.", "either_electrode": {"electron_barrier_with_the_polarisation_pointing_away_less_towards_it_eV": {"r²SCAN+rVV10": -0.25, "PBEsol": -0.26, "LDA": -0.25, "RPBE": -0.27, "TASK": -0.23, "the_methods_agree_in_sign": "yes", "PBEsol_on_a_finer_k-mesh": -0.29}, "r²SCAN+rVV10_effective_screening_length_A": -0.008}}, "polarised_upwards": {"outcome": "It stays polar, with 100% of the bulk's polarisation across its middle.", "between_the_outermost_cation_planes_A": 17.44, "barriers_at_the_bottom_and_top_eV": {"HSE06's edges on r²SCAN+rVV10's line-up": {"for_electrons": [2.68, 2.93], "for_holes": [3.0, 2.75]}, "r²SCAN+rVV10": {"for_electrons": [2.59, 2.84], "for_holes": [2.35, 2.1]}, "PBEsol": {"for_electrons": [2.11, 2.38], "for_holes": [2.12, 1.86]}, "LDA": {"for_electrons": [2.21, 2.46], "for_holes": [2.12, 1.87]}, "RPBE": {"for_electrons": [2.19, 2.46], "for_holes": [2.16, 1.89]}, "TASK": {"for_electrons": [3.4, 3.63], "for_holes": [2.62, 2.39]}, "PBEsol_on_a_finer_k-mesh": {"for_electrons": [2.1, 2.4], "for_holes": [2.13, 1.83]}}, "upward_field_in_the_film_MV_per_cm": {"r²SCAN+rVV10": 1.4, "PBEsol": 1.5, "LDA": 1.4, "RPBE": 1.6, "TASK": 1.3}, "r²SCAN+rVV10_in_the_middle": {"upward_polarisation_of_its_structure_at_no_field_uC_per_cm2": 135.8, "upward_displacement_field_uC_per_cm2": 136.4, "strain_across_the_film_percent": 0.0}, "r²SCAN+rVV10_cation_planes_from_the_bottom": {"height_A": [0.0, 2.49, 4.97, 7.46, 9.94, 12.42, 14.91, 17.44], "cations'_offset_above_their_layer's_anions_A": [0.58, 0.59, 0.59, 0.59, 0.59, 0.59, 0.59, 0.63], "that_offset_in_the_bulk_A": [0.59, 0.59, 0.59, 0.59, 0.59, 0.59, 0.59, 0.59], "states_at_the_Fermi_level_per_eV_and_cation": [0.0063, 0.00049, 5.7e-05, 9e-06, 4.3e-05, 0.00023, 0.0045, 0.016], "cations'_mean_Bader_charge_e": [2.39, 2.4, 2.4, 2.4, 2.4, 2.4, 2.39, 2.28]}, "r²SCAN+rVV10_interfaces": {"bottom": {"outermost_cations_to_the_electrode's_first_plane_A": 2.67, "that_plane's_buckling_A": 0.36, "outermost_non-metals'_heights_beyond_those_cations_A": {"N": [0.45, 0.63, 0.65]}, "contacts_from_the_film_to_the_electrode": [{"pair": "N–Re", "per_nm2": 20.0, "shortest_and_mean_A": [2.19, 2.38]}, {"pair": "Al–Re", "per_nm2": 28.0, "shortest_and_mean_A": [2.79, 3.05]}], "Bader_charge_of_the_electrode's_nearer_half_e_per_nm2": 3.5, "outermost_non-metals'_mean_Bader_charges_e": {"N": -2.12}, "search": "PET-MAD relaxed 192 structures, and DFT tried 2. In J/m² over the chosen one they had 0.00, 0.16 in r²SCAN+rVV10, roughly, and 0.00, 0.27 on PET-MAD."}, "top": {"outermost_cations_to_the_electrode's_first_plane_A": 2.55, "that_plane's_buckling_A": 0.02, "outermost_non-metals'_heights_beyond_those_cations_A": {"N": [-0.63, -0.63, -0.63]}, "contacts_from_the_film_to_the_electrode": [{"pair": "Al–Re", "per_nm2": 24.0, "shortest_and_mean_A": [2.73, 2.91]}], "Bader_charge_of_the_electrode's_nearer_half_e_per_nm2": -5.57, "outermost_non-metals'_mean_Bader_charges_e": {"N": -2.38}, "search": "Of 192 structures relaxed on PET-MAD, no other was distinct and low enough to try in DFT."}}, "r²SCAN+rVV10_structure": {"formula": "N24Al24Re24", "cell_A": [[0.0, 5.371, 0.0], [-4.651, 2.685, 0.0], [3.601, -0.254, 33.862]], "atoms_x_y_z_A": "Re -2.09 4.78 -7.21; Re -4.42 6.11 -7.18; Re -4.40 3.43 -7.17; Re -2.08 2.08 -7.17; Re -3.65 7.46 -4.89; Re -1.31 6.11 -4.86; Re -1.32 3.45 -4.82; Re -3.63 4.81 -4.80; Re -2.06 1.99 -2.81; Re -4.33 3.46 -2.79; Re -4.48 6.18 -2.63; Re -2.16 4.76 -2.46; N -1.61 6.26 -0.65; N -3.12 3.66 -0.63; N -0.02 3.61 -0.45; Al -1.58 2.71 -0.04; Al -0.03 0.04 -0.02; Al -3.15 5.42 0.06; N -1.60 2.71 1.87; N -0.04 0.06 1.88; N -3.12 5.40 1.94; Al -0.05 3.62 2.46; Al -1.58 0.94 2.50; Al -3.14 3.61 2.50; N -0.05 3.62 4.37; N -1.59 0.94 4.39; N -3.14 3.61 4.39; Al -3.14 5.41 4.96; Al -0.04 0.03 4.98; Al -1.59 2.72 4.98; N -3.14 5.41 6.86; N -0.04 0.04 6.87; N -1.59 2.72 6.87; Al -1.59 0.93 7.45; Al -3.14 3.62 7.46; Al -0.04 3.62 7.46; N -1.59 0.93 9.35; N -3.14 3.62 9.35; N -0.04 3.62 9.35; Al -0.04 0.04 9.94; Al -1.59 2.72 9.94; Al -3.14 5.41 9.94; N -0.04 0.04 11.83; N -1.59 2.72 11.83; N -3.14 5.41 11.83; Al -1.59 0.93 12.42; Al -3.14 3.62 12.42; Al -0.04 3.62 12.42; N -1.58 0.93 14.32; N -3.14 3.62 14.32; N -0.04 3.61 14.32; Al -0.04 0.03 14.91; Al -1.59 2.72 14.91; Al -3.13 5.41 14.91; N -0.03 0.02 16.80; N -1.60 2.73 16.80; N -3.13 5.41 16.81; Al -0.04 3.59 17.43; Al -1.56 0.95 17.44; Al -3.16 3.63 17.44; Re -0.05 4.59 19.98; Re -0.05 1.84 19.98; Re -2.43 5.84 19.98; Re -2.33 3.15 20.00; Re -0.86 0.51 22.13; Re -0.81 3.20 22.14; Re -3.16 4.50 22.14; Re -3.16 1.84 22.15; Re -2.35 3.18 24.48; Re -0.04 4.53 24.49; Re -0.03 1.83 24.49; Re -2.37 5.86 24.49"}}, "run_times": ["r²SCAN+rVV10 relaxation of the film's bulk crystal in VASP (4 atoms): 126 s on 32 vCPUs (AMD EPYC).", "r²SCAN+rVV10, PBEsol, LDA, RPBE, TASK band edges of the film's bulk crystal in VASP (4 atoms): 22 s on 32 vCPUs (AMD EPYC).", "HSE06 band edges of the film's bulk crystal in VASP (4 atoms): 49 s on 32 vCPUs (AMD EPYC).", "r²SCAN+rVV10 Berry phases and PBEsol optical permittivity of the film's bulk crystal in VASP (4 atoms): 206 s on 32 vCPUs (Intel Xeon).", "r²SCAN+rVV10 relaxation of an electrode's bulk crystal in VASP (2 atoms): 252 s on 16 vCPUs (AMD EPYC).", "search for an interface's structure with the learned potential PET-MAD, 2 runs (48 atoms): 190 to 216 s each on 32 vCPUs (Intel Xeon).", "first relaxation of a capacitor with the learned potential PET-MAD, 3 runs (60 to 72 atoms): 14 to 17 s each on 8 vCPUs (AMD EPYC).", "r²SCAN+rVV10 relaxation of a capacitor in VASP, with steps from PET-MAD, 4 runs (60 to 72 atoms): 845 to 3,086 s each on 32 vCPUs (AMD EPYC, Intel Xeon).", "r²SCAN+rVV10 single point of a capacitor in VASP, with Bader charges by critic2 (72 atoms): 338 s on 32 vCPUs (AMD EPYC).", "PBEsol, LDA, RPBE single points of a capacitor in VASP (72 atoms): 270 s on 32 vCPUs (Intel Xeon).", "PBEsol single point of a capacitor in VASP (72 atoms): 357 s on 32 vCPUs (Intel Xeon).", "r²SCAN+rVV10 single point of a capacitor with spin in VASP (72 atoms): 720 s on 32 vCPUs (AMD EPYC).", "TASK single point of a capacitor in VASP (72 atoms): 263 s on 32 vCPUs (Intel Xeon).", "r²SCAN+rVV10 band edges and Berry phase of a crystal that repeats the film's middle in VASP (4 atoms): 43 s on 32 vCPUs (Intel Xeon)."]}